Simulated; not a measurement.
{"formula": "Li4HfS4", "space_group": "C2/m", "property": "spin–orbit splittings at the band edges", "method": {"name": "r²SCAN with spin–orbit coupling", "program": "dft", "known_error": "In our tests on 11 semiconductors with no atom heavier than tellurium, r²SCAN's split-off energies were typically 5% under the measured ones (in Carrier and Wei, arXiv:cond-mat/0403409), while its gaps are usually too narrow, and its spin splittings have had only one test against measurement (Sakano et al., arXiv:1205.3005)."}, "notes": ["The bands, and so the gap, were made self-consistent with spin–orbit coupling, with no atom moved.", "The crystal has an inversion, which with time reversal keeps every level twofold, so no band's spins are split.", "Coordinates of k are in the reciprocal axes of the conventional cell.", "The remaining notes are on the crystal's structure and ground state.", "The gap in r²SCAN is typically 20 to 30% too narrow, by our tests."], "values": {"r²SCAN_gap_without_the_coupling_eV": 1.77, "r²SCAN_gap_with_the_coupling_eV": 1.77, "valence_top_at": "zone-boundary point k = (1, 0, −0.5)", "conduction_bottom_at": "zone-boundary point k = (1, 0, −0.5)", "valence_spin_splitting_meV": 0, "valence_spin_splitting_coefficient_α_eV_Å": 0, "conduction_spin_splitting_meV": 0, "conduction_spin_splitting_coefficient_α_eV_Å": 0}, "structure": {"cell": {"a": 12.432, "b": 3.709, "c": 9.191, "beta": 125.97}, "sites": [["Li", "4i", 0.2073, 0, 0.8165], ["Li", "4i", 0.3495, 0, 0.6226], ["Hf", "2a", 0, 0, 0], ["S", "4i", 0.229, 0, 0.2976], ["S", "4i", 0.424, 0, 0.116]], "relaxed_in": "r²SCAN", "starting_structure": "a calculated one from the Alexandria database"}, "ground_state": {"method": "r²SCAN", "program": "dft", "energy_above_hull_meV_per_atom": 42, "magnetic_order": "none"}, "notes_on_the_results": {"notes": ["Without the coupling, neither edge is a threefold level that lies clear of the other bands, so no split-off energy is given."]}, "run_times": {"this_property": ["r²SCAN+SOC single point with band energies (9 atoms, 60 k-points, with a search for the band edges over many further k-points): 9 s on 16 vCPUs (Intel Xeon)."]}}